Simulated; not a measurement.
{"step": "In• + H₂O → In–OH + H", "site": "a dangling bond on In, backed by two P and one O", "place": "0.4 Å into the InP from interface 2, the lower cation-terminated (001) face of InP under Al₂O₃", "stack": "Al₂O₃ on In-terminated InP(001)", "series": ["a molecule that passivates one dangling bond and frees an H atom (at H122, a dangling bond on In, backed by two P and one O) in a stack of Al₂O₃ on In-terminated InP(001), by the molecule", "the step X• + H₂O → X–OH + H (X is the site's own atom), at the dangling bonds in a stack of Al₂O₃ on In-terminated InP(001)"], "model": "The clean cell has 262 atoms and is 11.8 × 11.8 Å in the plane. It repeats 19 Å of InP and 13 Å of amorphous Al₂O₃, with no vacuum. The cell is a periodic stack of 19 Å of InP(001), at its own r²SCAN lattice in the plane, and 13 Å of amorphous Al₂O₃, of about 3.2 g/cm³. The channel's two faces have 34 In–O and 2 In–H bonds. The film has just enough oxygen to close every shell. The learned potentials NEP89 and PET-MAD melted the film and cooled it over about 140 ps, with restraints that kept the faces' chosen bonds, the layers and a small dipole, and kept it from crystallising. It was chosen from several such quenches for a clean gap and a weak field in the channel, in r²SCAN, as Al₂O₃ on cation-terminated In₀.₅Ga₀.₅As(001), whose elements were then changed. r²SCAN made and undid 12 defects in it, to let it settle, and relaxed its atoms and its period. A real interface has many local structures, and this is only one model. The disorder of so small a cell leaves a built-in field of about 0.5 V/nm in the film, in HSE06, which shifts its levels with depth.", "method": "Plane-wave PAW DFT in our DFT code, with waves that fade out about a cutoff of 510 eV and end at 561, the one k-point (¼, ¼, ¼) and 0.01 eV of Gaussian smearing. A model of springs sketched routes for this step, with its possible partners and the sides from which they meet. A learned potential followed those, and proposed 4 routes. The meta-GGA r²SCAN took a single point at each one's top, and relaxed the ends of each, with all atoms free in a fixed lattice. It ran a climbing-image nudged elastic band of five inner images on 2 of them, and the one with about the lowest top is given, with a preference for the named bonds and for low ends. The screened hybrid HSE06 then relaxed that route's ends and band again. The values in the double range-separated hybrid HISS and the long-range corrected hybrid LC-ωPBE are single points on HSE06's structures. The values in r²SCAN+rVV10 and the GGA RPBE are single points on r²SCAN's structures. The periodic images of each stage's fitted dipole are removed by this study's own model of layered dielectrics. Every functional's start, top and end were solved with a search for lower electronic states. This is one step at one site of one model, and another mechanism can be lower. The energies have no vibrations, tunnelling or temperature.", "known_errors": "Against 10 measured activation energies of H₂'s reaction with dangling bonds and of the H's loss, with zero-point terms, HSE06 was 0.35 eV off on average (16% of their size). That missed our marks, but beat predicting no change between like cases. The others' mean misses were: HISS 0.36 eV (17%), r²SCAN 0.39 eV (18%). At the Si and Ge of a channel, its barriers counted from H₂ in the gas were on average 0.33 eV too low (21%), and its energies to free an H atom 0.48 eV too high (18%). Some of the measured barriers count from H₂ dissolved in the oxide, which could move that first error by 0.1 eV (6%) either way. Those are all in Si, SiGe, SiC or SiO₂, and no other material's, passivant's or step's energy was checked. In 162 cases drawn at random, a wider search from another seed found a top over 0.1 eV lower in r²SCAN for 11, by up to 1.05 eV (65% of its barrier). In 124 cases, VASP's r²SCAN barrier on the same structures differed by 0.01 eV on average (0.9%). A site alone was relaxed once from the clean stack's structure, with no search for lower forms. ", "notes": ["In HSE06 and r²SCAN the H that is given off ends bonded to In5 and P13, and not as a free atom.", "In r²SCAN another route's start, with the reactants placed otherwise, lies 0.07 eV under this one's, so the barrier from there is that much higher.", "In r²SCAN another route's end, with the products placed otherwise, lies 0.44 eV under this one's, so the barrier from there is that much higher.", "The two paths differ in whether In5–O263 changes, so some of the functionals' spread may come from that.", "In HSE06, r²SCAN, r²SCAN+rVV10 and RPBE the start has an electron in the stack's own bands, or on atoms further from the site. Its energy then may depend on this thin cell, so no barrier or reaction energy uses it.", "In HISS and LC-ωPBE the start has spin or a change of bonds elsewhere in the stack. Its energy then depends on this thin cell, so no barrier or reaction energy uses it."], "conventions": "The reaction energy is the end's less the start's. Each is this route's own local minimum, with the reactants or the products side by side, and their lowest form can lie well under it. Atoms keep their numbers in the clean stack, but for added ones and the site's own H, which follow those, and z runs across the layers. Each near atom is given in one periodic image, so a bond may cross the cell's edge. An IAO charge is an atom's charge in our DFT code's intrinsic atomic orbitals.", "bonds_in_HSE06": {"broken": ["In5–P13", "O165–Al213", "O263–H265"], "formed": ["In2–O263", "In5–H265", "P13–H265", "Al258–O263"]}, "reverse_barrier_eV": {"HSE06": 0.45, "HISS": 0.5, "LC-ωPBE": 0.54, "r²SCAN": 0.36, "r²SCAN+rVV10": 0.35, "RPBE": 0.38}, "eV over the neutral dangling bond alone and H₂O in the gas": {"top": {"HSE06": 1.15, "HISS": 1.07, "LC-ωPBE": 0.94, "r²SCAN": 0.73, "r²SCAN+rVV10": 0.51, "RPBE": 1.61}, "end": {"HSE06": 0.7, "HISS": 0.57, "LC-ωPBE": 0.39, "r²SCAN": 0.37, "r²SCAN+rVV10": 0.16, "RPBE": 1.23}}, "paths": {"HSE06": {"distance_along_it_angstrom": [0.0, 0.12, 0.71, 1.81, 3.15, 4.26, 5.48], "uncorrected_energy_eV": [0.0, 0.0, 0.06, 0.52, 1.8, 1.58, 1.36], "lengths_angstrom": {"In2–O263": [2.69, 2.67, 2.52, 2.3, 2.09, 2.07, 2.09], "In5–P13": [2.54, 2.54, 2.53, 2.54, 2.66, 3.04, 3.48], "In5–H265": [2.76, 2.76, 2.81, 2.64, 1.85, 1.78, 2.06], "P13–H265": [4.45, 4.45, 4.35, 3.76, 2.88, 2.14, 1.44], "O165–Al213": [2.25, 2.26, 2.48, 2.59, 2.65, 2.63, 2.62], "Al258–O263": [2.99, 2.98, 2.99, 2.78, 2.03, 1.96, 1.99], "O263–H265": [0.97, 0.97, 0.97, 0.96, 1.94, 2.72, 3.76]}}, "r²SCAN": {"distance_along_it_angstrom": [0.0, 0.6, 1.64, 2.46, 3.32, 4.42, 5.64], "uncorrected_energy_eV": [0.0, 0.07, 0.49, 0.93, 1.6, 1.45, 1.23], "lengths_angstrom": {"In2–O263": [2.67, 2.57, 2.32, 2.22, 2.1, 2.09, 2.1], "In5–P13": [2.54, 2.53, 2.54, 2.6, 2.66, 3.0, 3.46], "In5–O263": [2.49, 2.68, 3.29, 3.18, 3.42, 3.22, 2.99], "In5–H265": [2.74, 2.76, 2.61, 2.22, 1.82, 1.79, 2.04], "P13–H265": [4.44, 4.32, 3.85, 3.56, 2.89, 2.16, 1.46], "O165–Al213": [2.2, 2.38, 2.58, 2.62, 2.63, 2.62, 2.59], "Al258–O263": [2.98, 3.0, 2.85, 2.44, 2.01, 1.97, 2.0], "O263–H265": [0.97, 0.97, 0.96, 1.02, 1.99, 2.65, 3.67]}}}, "hydrogen's_vibrations_in_r²SCAN": {"moving_atoms_with_all_others_held": ["H265"], "harmonic_modes_per_cm": {"start": [711, 1074, 3527], "top": ["274i", 402, 1229], "end": [503, 589, 1875]}, "zero_point_energy_to_add_eV": {"barrier": {"H": -0.228, "D": -0.161}, "reverse_barrier": {"H": -0.083, "D": -0.059}, "reaction_energy": {"H": -0.145, "D": -0.103}}}, "rates": {"about": "Estimates as (kT/h) exp(−barrier/kT), with any zero-point term above, and with no entropy or tunnelling. They are for atoms that already lie as at that end, so the supply of a reactant isn't in them. A barrier under 0.15 eV has none, nor has a path with no top between its ends, or an end that is held or that lies over a dip. The isotope ratio is from the harmonic partition functions of the modes above. An error of 0.1 eV is a factor of 18 at 125 °C, and of 6 at 400 °C.", "reverse at 125 °C": {"log10_per_second": {"HSE06": 8.3, "HISS": 7.6, "LC-ωPBE": 7.1, "r²SCAN": 9.4, "r²SCAN+rVV10": 9.5, "RPBE": 9.2}, "spread_in_decades": 2.4, "rate_over_that_with_D_for_every_moving_H": 2.2}, "reverse at 400 °C": {"log10_per_second": {"HSE06": 10.4, "HISS": 10.0, "LC-ωPBE": 9.7, "r²SCAN": 11.1, "r²SCAN+rVV10": 11.1, "RPBE": 10.9}, "spread_in_decades": 1.4, "rate_over_that_with_D_for_every_moving_H": 1.7}}, "electrons_in_HSE06": {"gap of InP, eV": 1.32, "start": {"iao_charges": {"O263": -0.66, "H264": 0.39, "H265": 0.4, "In2": 0.76}, "hirshfeld_spins": {"In7": 0.31, "P15": 0.1, "O117": 0.09, "P10": 0.07}}, "top": {"iao_charges": {"O263": -0.71, "H264": 0.39, "H265": 0.0, "In2": 0.84}, "hirshfeld_spins": {"H265": 0.28, "P13": 0.24, "O263": 0.12, "In5": 0.11}, "localised orbitals over the valence edge of InP": [{"eV": 0.86, "spin": "down", "filling": 0.0, "largest_shares": {"H265": 0.3, "P13": 0.22, "O263": 0.09, "In5": 0.06}}]}, "end": {"iao_charges": {"O263": -0.75, "H264": 0.38, "H265": -0.02, "In2": 0.85}, "hirshfeld_spins": {"In5": 0.37, "P12": 0.14, "P13": 0.12, "O125": 0.06}, "localised orbitals over the valence edge of InP": [{"eV": 1.08, "spin": "up", "filling": 1.0, "largest_shares": {"In5": 0.26, "P12": 0.15, "H265": 0.13, "P13": 0.1}}]}}, "ends_in_HSE06": {"start": [{"atom": "O263", "bonds_angstrom": {"H265": 0.969, "H264": 1.004}, "bond_angles_degrees": [101.9]}, {"atom": "H264", "bonds_angstrom": {"O263": 1.004}}, {"atom": "H265", "bonds_angstrom": {"O263": 0.969}}, {"atom": "In2", "bonds_angstrom": {"O118": 2.076, "P9": 2.508, "P10": 2.525}, "bond_angles_degrees": [99.5, 123.0, 126.4]}], "end": [{"atom": "O263", "bonds_angstrom": {"H264": 0.96, "Al258": 1.993, "In2": 2.086}, "bond_angles_degrees": [108.3, 116.7, 117.3]}, {"atom": "H264", "bonds_angstrom": {"O263": 0.96}}, {"atom": "H265", "bonds_angstrom": {"P13": 1.442, "In5": 2.064}, "bond_angles_degrees": [166.5]}, {"atom": "In2", "bonds_angstrom": {"O263": 2.086, "O118": 2.095, "P9": 2.529, "P10": 2.601}, "bond_angles_degrees": [98.0, 100.5, 102.2, 114.2, 115.8, 124.6]}]}, "near_atoms_in_HSE06_angstrom": {"start": {"H265": [-1.33, -0.61, -0.76], "In5": [1.17, -1.49, 0.01], "O263": [-0.65, 0.07, -0.71], "H264": [-0.37, 0.15, -1.68], "P13": [2.52, 0.23, 1.29], "In2": [-2.4, 1.92, 0.17], "O125": [1.17, -1.86, -2.07], "P12": [-0.38, -2.72, 1.61], "In21": [0.94, 1.73, 2.67], "P10": [-0.46, 3.25, 1.09], "O262": [-0.39, 0.02, -3.34], "Al258": [-2.27, -0.15, -3.22], "O236": [-1.61, -1.94, -2.78], "P9": [-3.52, 0.07, 1.44], "O120": [2.97, -2.54, -0.36], "Al190": [0.11, -1.76, -3.56], "O121": [-3.44, 0.13, -1.9], "In6": [4.12, 1.54, -0.23], "O153": [0.98, 2.48, -3.49], "O119": [-3.14, -2.98, -0.66], "Al161": [-2.27, -3.38, -2.13], "Al142": [-0.43, 1.56, -4.2], "O249": [-2.18, 1.7, -3.73], "In1": [-4.55, -1.48, -0.37], "O165": [3.54, 0.53, -3.42], "O118": [-4.04, 2.68, -0.85], "In22": [4.01, -1.24, 2.81], "Al197": [-4.68, 1.41, -1.89], "In20": [-1.94, 4.51, 2.8], "Al213": [5.26, -0.74, -2.72]}, "top, those over 0.1 Å from the start": {"H265": [0.0, 0.0, 0.0], "In5": [1.05, -1.52, -0.06], "O263": [-1.22, 0.69, -1.34], "H264": [-0.38, 1.07, -1.65], "In2": [-2.35, 1.85, -0.02], "P12": [-0.38, -2.82, 1.61], "P10": [-0.41, 3.14, 1.1], "O262": [-0.33, 0.0, -3.61], "Al258": [-2.13, -0.07, -2.99], "O121": [-3.63, 0.08, -1.93], "In6": [4.03, 1.48, -0.27], "O153": [0.85, 2.55, -3.43], "In1": [-4.41, -1.42, -0.41], "O165": [3.25, 0.61, -3.34], "In22": [4.06, -1.33, 2.8], "Al213": [5.36, -0.84, -2.67]}, "end, those over 0.1 Å from the start": {"H265": [1.78, -0.27, 0.77], "In5": [0.66, -1.63, -0.31], "O263": [-1.22, 0.56, -1.34], "H264": [-0.34, 0.87, -1.58], "P13": [2.78, 0.41, 1.56], "In2": [-2.33, 1.78, -0.06], "O125": [1.14, -1.91, -2.28], "P12": [-0.44, -2.85, 1.66], "In21": [0.97, 1.74, 2.81], "P10": [-0.42, 3.11, 1.1], "O262": [-0.35, -0.03, -3.66], "Al258": [-2.12, -0.09, -3.0], "O120": [2.72, -2.5, -0.33], "Al190": [0.08, -1.75, -3.72], "O121": [-3.64, 0.05, -1.95], "O153": [0.85, 2.54, -3.43], "In1": [-4.42, -1.42, -0.42], "O165": [3.25, 0.6, -3.36], "In22": [4.12, -1.35, 2.88], "Al213": [5.34, -0.83, -2.68]}}, "other_routes_in_r²SCAN": ["Its top lies 0.19 eV over the given one's.", "Its end relaxed to quite another structure."], "run_times": ["r²SCAN relaxation in our DFT code (262 atoms): 101 s on 16 vCPUs (AMD EPYC).", "r²SCAN single point with a search for lower states in our DFT code, 5 runs (261 to 264 atoms): 168 to 1,493 s each on 16 vCPUs (AMD EPYC, Intel Xeon).", "sketches of the reaction's routes from a model of springs: 7 s on 2 vCPUs (AMD EPYC).", "searches for saddles and their ends with a learned potential, and not DFT (264 atoms): 79 s on one shared H100.", "r²SCAN single point in our DFT code, 4 runs (264 atoms): 115 to 159 s each on 16 vCPUs (AMD EPYC, Intel Xeon).", "r²SCAN relaxation of a reaction's end in our DFT code, 9 runs (261 to 264 atoms): 207 to 1,461 s each on 16 vCPUs (AMD EPYC, Intel Xeon).", "r²SCAN elastic band in our DFT code, 2 runs (264 atoms): 4,470 to 4,514 s each on 32 vCPUs (Intel Xeon).", "HSE06 relaxation in our DFT code (262 atoms): 233 s on 32 vCPUs (AMD EPYC).", "HSE06 single point with a search for lower states in our DFT code (262 atoms): 54 s on one H200.", "HSE06 relaxation of a reaction's end in our DFT code, 3 runs (261 to 264 atoms): 27 to 34 s each on one H100.", "HSE06 elastic band in our DFT code (264 atoms): 388 s on one H100.", "HSE06 single point with a search for lower states in our DFT code, 4 runs (261 to 264 atoms): 56 to 64 s each on one H100.", "HISS single point with a search for lower states in our DFT code, 4 runs (261 to 264 atoms): 68 to 76 s each on one H100.", "HISS single point with a search for lower states in our DFT code (262 atoms): 61 s on one H200.", "RPBE single point with a search for lower states in our DFT code, 5 runs (261 to 264 atoms): 147 to 451 s each on 16 vCPUs (AMD EPYC, AMD EPYC 9755, Intel Xeon).", "r²SCAN+rVV10 single point with a search for lower states in our DFT code, 5 runs (261 to 264 atoms): 317 to 982 s each on 16 vCPUs (AMD EPYC 9755, Intel Xeon, Intel Xeon 6975P-C).", "LC-ωPBE single point with a search for lower states in our DFT code, 5 runs (261 to 264 atoms): 102 to 170 s each on one H100.", "r²SCAN displacements of hydrogen in our DFT code, 3 runs (264 atoms): 536 to 682 s each on 16 vCPUs (Intel Xeon)."]}